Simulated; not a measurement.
{"formula": "Na2CdGe2S6", "space_group": "Cc", "property": "an insulator's quasiparticle gap, as photoemission measures it", "method": {"name": "G₀W₀, starting from the crystal as relaxed in r²SCAN", "program": "dft", "settings": {"start": "r²SCAN"}, "as_run": ["G₀W₀ from r²SCAN, by the DFT code, on the structure that r²SCAN relaxed in the DFT code, with the screening's full dependence on frequency and without spin–orbit coupling or phonons."], "by_quantity": ["band gap, least direct gap: G₀W₀ from r²SCAN"], "in_general": "One step of many-body perturbation theory corrects a starting functional's band edges for screened exchange and correlation. Excitons, phonons and spin–orbit coupling, which usually lower absorption edges, are left out. Started from r²SCAN it averaged 0.1 eV above 24 simple solids' measured gaps, and started from HSE06 0.3, scattering by 0.2. From r²SCAN, shallow filled d levels left gaps too narrow, by 1.4 eV in CuCl and 0.5 in ZnO, probably partly because our basis is incomplete. The DFT code calculates the quasiparticle levels. Our own scripts extrapolate them in plane waves and k-points, interpolate the corrections onto the crystal's denser bands, and for heavy atoms may estimate spin–orbit coupling from its effect in r²SCAN."}, "notes": ["G₀W₀ from r²SCAN, by the DFT code, on the structure that r²SCAN relaxed in the DFT code, with the screening's full dependence on frequency and without spin–orbit coupling or phonons."], "structure": {"cell": {"a": 7.338, "b": 12.692, "c": 11.657, "beta": 98.74}, "sites": [["Na", "4a", 0, 0.0091, 0], ["Na", "4a", 0.109, 0.3001, 0.6366], ["Cd", "4a", 0.1693, 0.2503, 0.2895], ["Ge", "4a", 0.0419, 0.6385, 0.512], ["Ge", "4a", 0.3565, 0.0234, 0.7637], ["S", "4a", 0.0962, 0.0553, 0.2746], ["S", "4a", 0.1125, 0.4327, 0.8468], ["S", "4a", 0.304, 0.3417, 0.1265], ["S", "4a", 0.3497, 0.1864, 0.8159], ["S", "4a", 0.3707, 0.2804, 0.485], ["S", "4a", 0.3908, -0.0012, 0.575]], "relaxed_in": "r²SCAN", "starting_structure": "a measured one from the Crystallography Open Database"}, "values": {"band_gap_by_G₀W₀_from_r²SCAN_in_eV": 4.07, "least_direct_gap_by_G₀W₀_from_r²SCAN_in_eV": 4.07, "excess_of_the_least_direct_gap_over_the_band_gap_by_G₀W₀_from_r²SCAN_in_eV": 0}, "notes_on_the_results": {"notes": ["Band gap by G₀W₀: 4.07 eV, direct, at Γ.", "In r²SCAN, G₀W₀'s two edge states lie 2.80 eV apart. With bare exact exchange in place of r²SCAN's exchange and correlation they would lie 9.7 eV apart, so screening takes back 5.6 eV. The quasiparticles' weights Z are 0.77 at the top and 0.80 at the bottom.", "Convergence: 12 k-points, with the screening and the empty bands cut off at 100 eV, give an unconverged 4.04 eV. Extrapolating the mesh, from 4 and 12 points, changes that by 0.00 eV. Extrapolating the basis, by runs with harder PAW files and cutoffs of up to 260 eV on a coarser mesh, and by a remainder that is fitted to higher cutoffs in small cells, changes it by +0.02 eV. The numerical error is about ±0.05 eV, mostly from the basis.", "Spin–orbit coupling changes r²SCAN's gap by under 0.02 eV."], "on_the_method": {"caveats": ["The numerical error is about ±0.05 eV, mostly from the basis."], "uncertainty_of_the_calculation": {"band gap": "0.05 eV"}}}, "run_times": {"this_calculation": ["G₀W₀@r²SCAN quasiparticle energies with their ground state, 4 runs (22 atoms): from 21 s (4 k-points, 1,320 bands, 100 eV screening cutoff) to 1.7 min (3 k-points, 1,413 bands, 105 eV screening cutoff) on 16 vCPUs, summing to 4.8 min.", "G₀W₀@r²SCAN quasiparticle energies with their ground state (22 atoms, 3 k-points, 1,320 bands, 100 eV screening cutoff): 43 s on 4 vCPUs (AMD EPYC).", "G₀W₀@r²SCAN quasiparticle energies with their ground state (22 atoms, 3 k-points, 5,210 bands, 260 eV screening cutoff): 4.5 min on 60 vCPUs (AMD EPYC).", "r²SCAN single point with band energies (22 atoms, 18 k-points, bands at 4 k-points): 18 s on 4 vCPUs (Intel Xeon).", "r²SCAN+SOC single point with band energies (22 atoms, 18 k-points, with a search for the band edges over many further k-points): 39 s on 16 vCPUs (AMD EPYC).", "Together these used 6.0 vCPU-hours."]}}